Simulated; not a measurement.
{"formula": "Cs3LiSn4", "space_group": "Cmcm", "property": "orbital make-up of the electronic states", "method": {"name": "r²SCAN, with Löwdin's projections of the states", "program": "our DFT code", "known_error": "In our tests on 61 crystals, our DFT code and VASP agreed within 0.05 eV on a centre and 1 point on a share nine times in ten, but another choice of orbitals often changes a share by 10 to 60% of itself, and typically moves a centre by 0.1 eV, or by 0.3 for an early metal's d and 0.7 for a metal's p."}, "notes": ["Our DFT code projects the states on free atoms' orbitals, made orthogonal by Löwdin's method, and our own script averages over energy, so counts and shares are approximate.", "A shell's centre is the mean energy of the middle 80% of its filled states, over all its element's atoms, and its marks are the means around their 10% and 90% points. Its count includes its share of the bonds, so a formally empty shell has one too.", "Energies are from the valence-band top, and states are counted down to −17 eV. A shell may have gaps between its marks, so its centre is a mean and needn't be a level. Weight in a distant band can pull a mark far out, and the centre too.", "The shares of the highest filled and the lowest empty state are means over any states that are degenerate with them. Those within 0.3 eV can differ, since a flatter band nearby can outweigh that state.", "The rest of the states lies in shells that aren't named, such as most elements' outer s, or in no orbital, as between the atoms. Most metals' empty p shells aren't projected on, so their neighbours' counts and shares take in part of that weight.", "The empty d shell of Cs isn't projected on, so the other atoms' shares take in part of that weight.", "These states are calculated without spin–orbit coupling, which would split Cs 5p and Sn 5p."], "values": {"filled_shells": {"Cs 5p": {"electrons_per_atom": 6.0, "centre_eV": -9.89, "lower_mark_eV": -10.3, "upper_mark_eV": -9.5}, "Sn 5s": {"electrons_per_atom": 1.6, "centre_eV": -6.17, "lower_mark_eV": -9.4, "upper_mark_eV": -3.3}, "Sn 5p": {"electrons_per_atom": 3.0, "centre_eV": -1.43, "lower_mark_eV": -6.0, "upper_mark_eV": -0.3}}, "shares_within_0.3_eV_of_the_valence_band_top_percent": {"Sn 5p": 92, "Sn 5s": 2, "the rest": 6}, "shares_within_0.3_eV_of_the_conduction_band_bottom_percent": {"Sn 5p": 69, "the rest": 31}, "shares_of_the_highest_filled_state_percent": {"Sn 5p": 92, "Sn 5s": 2, "the rest": 7}, "shares_of_the_lowest_empty_state_percent": {"Sn 5p": 69, "the rest": 31}}, "structure": {"cell": {"a": 7.482, "b": 16.69, "c": 10.644}, "sites": [["Cs", "4c", 0, 0.2238, 0.25], ["Cs", "8f", 0, 0.3859, 0.5446], ["Li", "4a", 0, 0, 0], ["Sn", "8f", 0, 0.1594, 0.6138], ["Sn", "8g", 0.1998, 0.9667, 0.25]], "relaxed_in": "r²SCAN", "starting_structure": "a calculated one, made by putting other elements into a structure from the Materials Project or the Crystallography Open Database and relaxing it with the learned potential PET-OMat"}, "ground_state": {"method": "r²SCAN", "program": "our DFT code", "energy_above_hull_meV_per_atom": 0, "magnetic_order": "none"}, "notes_on_the_results": {"notes": ["The highest energy at which Cs 5p holds most of the states is −9.47 eV, and the next band begins 0.05 eV above that.", "The remaining notes are on the crystal's structure and ground state.", "At its size, the gap in r²SCAN is typically 20 to 40% too narrow, by our tests, and can be under half the real one."]}, "run_times": {"this_property": ["Our DFT code, r²SCAN single point with density of states (16 atoms, 75 k-points, 384-point k-mesh for the density of states): 35 s on 16 vCPUs (AMD EPYC)."]}}